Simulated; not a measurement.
{"formula": "Si3N4", "space_group": "P6_3/m", "property": "point defect", "of": {"defect": "Ti on Si's site"}, "method": {"name": "HSE06 supercell at one k-point, with the atoms relaxed from where r²SCAN left them after a search in PBEsol, and corrected for its size, with r²SCAN's changes of energy in a larger supercell of 168 atoms", "program": "VASP 6.6.1, with our DFT code for the band gap and the permittivities, and pydefect 0.10.1 for the correction", "known_error": "This sort of defect wasn't checked systematically, but donors' levels deeper than 0.1 eV were 0.3 eV from measured ones on average, and anion vacancies' 0.5 eV; those tests had no larger supercell and no relaxation in the hybrid."}, "notes": ["VASP then relaxed the perfect cell and eight of the defect's structures in HSE06, on the same lattice. The perfect cell's atoms hardly moved. The valence-band top is the perfect cell's highest level, moved by r²SCAN's step from its k-point to the true top, and the gap of 5.8 eV is HSE06's by our DFT code.", "An electron that might trap itself beside it wasn't sought. Only the nearest neighbours are listed, so longer bonds may be left out.", "The remaining notes are on the crystal's structure and ground state.", "The gap in r²SCAN is typically 20 to 30% too narrow, by our tests."], "caution": "Some of these results are doubtful; see the notes after them.", "values": {"host_band_gap_eV": 5.77, "stable_charges": [0, -1, -2], "further_charges_may_be_stable": true, "transition_levels": [{"charges": "0/-1", "above_valence_band_eV": 3.58, "below_conduction_band_eV": 2.18}, {"charges": "-1/-2", "above_valence_band_eV": 5.61, "below_conduction_band_eV": 0.16}], "capture_of_a_carrier": {"charge_before": -1, "captures": "hole", "zero_phonon_line_eV": 3.58, "relaxation_energy_eV": 0.74, "mean_phonon_energy_meV": 108, "huang_rhys_factor": 6.9, "classical_barrier_to_nonradiative_capture_eV": 2.71, "emission_peak_if_radiative_eV": 2.84, "emission_width_at_300_K_eV": 0.68}}, "structure": {"cell": {"a": 7.606, "c": 2.906}, "sites": [["Si", "6h", 0.1755, 0.4061, 0.25], ["N", "2c", "1/3", "2/3", 0.25], ["N", "6h", 0.3303, 0.2991, 0.25]], "relaxed_in": "r²SCAN", "starting_structure": "a measured one from the Crystallography Open Database"}, "ground_state": {"method": "r²SCAN", "program": "our DFT code", "energy_above_hull_meV_per_atom": 0, "magnetic_order": "none"}, "notes_on_the_results": {"notes": ["Charges from +2 to −4 were calculated, in a supercell of 84 atoms whose images lie 9.6 Å apart. There, at one mean-value k-point, away from Γ, VASP relaxed 35 defect structures with PBEsol, and then, with r²SCAN, the best at each charge that the defect held. A relaxation stops, often at its first step in the second functional, once it is predicted to gain under 4 meV more in the first or 8 meV in the second, and that gain is counted. One that runs out of steps may have up to 50 meV left. The size correction (after Kumagai and Oba) uses a static permittivity of 7.7.", "The study in r²SCAN has these doubts. A hole traps itself beside it by 0.18 eV, and in the perfect crystal by 0.16 eV, so the defect hardly binds it, and the energy and levels at a charge of +1 aren't counted. The hybrid started only from its structures, so a level beside a charge of +1 isn't settled here either.", "With r²SCAN, VASP also relaxed the states that are stable or nearly so in a larger supercell, of 168 atoms whose images lie 13.2 Å apart, and corrected them likewise. That changed their energies by −0.01 eV at +1, −0.02 eV at 0, −0.03 eV at −1, −0.01 eV at −2, −0.01 eV at −3 and +0.24 eV at −4. HSE06 wasn't run in that cell, and its energies at those charges are given the same changes.", "As the Fermi level rises through the gap, the defect's charge goes from 0 to −1, then −2. (0/−1) lies 3.58 eV above the valence-band top and 2.18 eV below the conduction-band bottom. (−1/−2) lies 5.61 eV above the valence-band top and 0.16 eV below the conduction-band bottom. No positive state was found to be stable in the gap (though the crossing (+1/0) lies only 0.08 eV inside the valence band).", "Counting from the valence-band top, the study from r²SCAN's energies, in the same gap, has (+1/0) at 0.19 eV; (0/−1) at 3.90 eV; (−1/−2) at 5.44 eV. That study's energy at a charge of +1 isn't plain r²SCAN's, whose self-interaction tends to spread a carrier. The trapped hole's energy is taken from its orbital, as calculated in the same structure without that carrier. Not all of that study's levels are settled.", "At a charge of 0, it has 4 N at 1.87 Å, where Si had 4 N at 1.73 Å. At a charge of −1, with one unpaired electron and 92% of the atoms' spin on one Ti, it has 4 N at 1.93 to 1.98 Å, where Si had 4 N at 1.73 Å. At a charge of −2, it has 4 N at 1.91 to 2.06 Å, where Si had 4 N at 1.73 Å, and lies 0.3 Å off the site.", "At a charge of −4 it can rearrange, but the best such structure that was found misses being stable by 0.34 eV where it comes nearest: it has 4 N at 1.98 to 2.23 Å, where Si had 4 N at 1.73 Å, and lies 0.5 Å off the site, and one Si atom has moved 0.9 Å towards the defect's site.", "The defect's own relaxation in HSE06 gained 0.04 eV at +2, 0.01 eV at +1, 0.01 eV at 0, 0.01 eV at −1, 0.03 eV at −2, 0.02 eV at −3 and 0.03 eV at −4.", "At a charge of −1 the defect can capture a hole from the valence-band top, which frees 3.58 eV. The atoms then move, by 1.0 amu^½ Å in mass-weighted distance, and give 0.74 eV to phonons, so the emission peaks at 2.84 eV. Of that relaxation, 0.24 eV is the correction for the cell's size, mostly for the ions' polarisation beyond it. The motion and its forces are only those within the cell. By the forces that set off that motion, the phonons' mean energy is 108 meV, and so the Huang–Rhys factor is 6.9. That makes the band 0.67 eV wide at half its height in the cold, and 0.68 eV at 300 K. The two states' parabolas cross 2.7 eV up, which is the classical barrier to capture without light. Any error in HSE06's gap passes into these energies. Stiff modes rule the phonons' mean energy, so the Huang–Rhys factor is a lower bound. In our one test, HSE06 put the emission of C in GaN 0.6 eV too low.", "Where Ti has a partly filled d or f shell, its levels are less sure, since its starting structures and spins are r²SCAN's, and a hybrid too can misplace such a shell. That near the conduction-band bottom, and at so high a charge, (−1/−2) may not lie in the gap at all, given the error of the correction for the cell's size.", "In the study in r²SCAN, the last electron at a charge of −2 is bound hardly more deeply, if at all, than one that traps itself in the perfect crystal, which gains perhaps 0.28 eV with its self-interaction avoided. So it may belong or pass to the host, and that charge may not be stable. HSE06 often makes so wide a gap too narrow, by a few tenths of an eV or, in the widest, by over 2 eV, so levels may lie further from one edge or both than is given, and one just inside the true gap may be missed."]}, "run_times": {"this_property": ["Our DFT code, r²SCAN single point (14 atoms, 72 k-points): 5 s on 4 vCPUs (AMD EPYC).", "Our DFT code, HSE06 single point with band energies (14 atoms, 63 k-points, bands at 6 k-points): 34 s on 16 vCPUs (AMD EPYC).", "Our DFT code, r²SCAN single point with band energies (14 atoms, 160 k-points, bands at 4 k-points): 6 s on 4 vCPUs (AMD EPYC).", "Our DFT code, r²SCAN DFPT Γ-point phonons, permittivity and Born charges with their ground state (14 atoms, 72 k-points, 72-point k-mesh for the density and further k-points of its own for the field's response): 18 s on 16 vCPUs (AMD EPYC).", "pydefect, finite-size charge corrections, 57 runs: 2 to 5 s each on 4 vCPUs, summing to 2.5 min.", "Its runs, timed or not, include those on the perfect crystal, and the semilocal search for the defect's structures."]}}